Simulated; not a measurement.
{"formula": "Y2MnTe4", "space_group": "Fd-3m", "property": "refractive index and optical absorption", "method": {"name": "r²SCAN+rVV10 by independent particles, moved to HSE06's gap, without excitons, local fields, phonons or spin–orbit coupling", "program": "dft", "known_error": "We have no test on magnets, and in our tests on 54 other crystals with direct gaps over 1.2 eV, it missed the refractive index measured below the gap by 3% on average."}, "notes": ["In a magnet one shift for all transitions is crude, and those within an ion's own shell, which colour many such crystals, are missing. Its magnetic order, with its orbitals, has less symmetry than the given structure, and so adds to any difference between polarisations. Domains, or warmth, would average that part out. If p, d or f levels of Te form a band edge, spin–orbit coupling mixes them, which can brighten a weak or forbidden transition, though not one that parity forbids, and can shrink the spread between polarisations.", "The onsets share the error of HSE06's gap. In our tests on eight chalcogenides of divalent manganese, HSE06 missed the measured gap by 0.3 eV on average, and was about 1 eV too narrow in the one oxide.", "The remaining notes are on the crystal's structure and ground state.", "Without a U, the gap in r²SCAN+rVV10 of a compound with moments on an open d shell can be several times too narrow.", "With spin–orbit coupling a gap in r²SCAN+rVV10 is usually too narrow, so it needn't be nearer the real one than the gap without.", "r²SCAN+rVV10 can choose the wrong magnetic order, or give one to a crystal that really has none."], "caution": "Some of these results are doubtful; see the notes after them.", "values": {"refractive_index_at_long_wavelengths": 2.75, "electronic_permittivity": 7.58, "refractive_index_at_589_nm": 3.23, "abbe_number": null, "onset_of_direct_absorption_at_1_per_μm_eV": 2.24, "onset_above_band_gap_eV": 1.01, "onset_of_direct_absorption_at_10_per_μm_eV": 2.63, "direct_absorption_at_589_nm_per_μm": 0.48, "efficiency_of_an_ideal_solar_cell_0.5_μm_thick_by_direct_absorption_percent": 12.2}, "structure": {"origin_choice": 2, "cell": {"a": 12.391}, "sites": [["Y", "16c", 0, 0, 0], ["Mn", "8b", 0.375, 0.375, 0.375], ["Te", "32e", 0.2476, 0.2476, 0.2476]], "relaxed_in": "r²SCAN+rVV10", "starting_structure": "a calculated one from the Alexandria database"}, "ground_state": {"method": "r²SCAN+rVV10", "program": "dft", "energy_above_hull_meV_per_atom": 28, "magnetic_order": "antiferromagnetic"}, "notes_on_the_results": {"notes": ["Every transition is moved up by 0.35 eV, which makes the least direct gap 1.23 eV, as in HSE06. That is also its band gap.", "The transition across r²SCAN+rVV10's least direct gap is weak: its Kane energy 2|p|²/m is 0.08 eV, as a mean over polarisations. That is summed over the 2 transitions within about 0.03 eV of the lowest. The first transition at that point whose mean Kane energy is 1 eV or more lies 1.49 eV higher.", "Direct absorption that is under 1 per μm, but can still matter in a thick piece, begins at the least direct gap of 1.23 eV.", "Some polarisation reaches 1 per μm at 2.21 eV, and at 2.34 eV all of them do, a spread of 0.14 eV.", "Up to 8 eV, the mean ε₂, smoothed, has peaks of 12 at 3.0 eV and 9.6 at 5.8 eV.", "Light of 589 nm lies above the direct gap, so the index there is the real part of a complex one, which we haven't tested and which can change fast with the wavelength. The mean index rises by 0.7561 from 656 to 486 nm, for an Abbe number of 3.0, which doesn't count, since the crystal absorbs at or near those wavelengths.", "Sunlight (AM1.5G) offers 38.4 mA/cm² above the band gap of 1.23 eV, of which a film 500 nm thick on a mirror, with no reflection at its front, absorbs 14.5. With only the radiative loss of a perfect absorber with that gap, a film's efficiency would be 12.2%.", "The order of its spins splits polarisations that the given structure makes alike, so the spread of the onsets is unsure, and the birefringence may owe something to that order.", "Spin–orbit coupling, which is left out, narrows the band gap by an estimated 0.23 eV, and may move the onsets by as much. The absorption at 589 nm could then be much stronger.", "The remaining notes are on the crystal's structure and ground state.", "The ground state's band edges weren't searched for again with spin–orbit coupling, so its gap with that may be too wide."]}, "run_times": {"this_property": ["HSE06 single point with band energies (28 atoms, 8 k-points, bands at 3 k-points, spin-polarised): 89 s on 32 vCPUs (AMD EPYC).", "PBEsol+U single point, 2 runs (28 atoms, 4 k-points, spin-polarised): 28 to 33 s each on 4 vCPUs (AMD EPYC).", "PBEsol+U search for the lowest filling of the orbitals (28 atoms, 4 k-points, spin-polarised, light settings): 25 s on 4 vCPUs (AMD EPYC).", "HSE06 single point with band energies (28 atoms, 8 k-points, bands at 3 k-points, spin-polarised): 9.8 min on 32 vCPUs (AMD EPYC).", "r²SCAN+rVV10 single point with independent-particle optics, 2 runs (28 atoms, 64 k-points, spin-polarised): 1.8 min (1 k-point for the optics, 106 empty bands) and 1.9 h (222 empty bands) on 16 vCPUs (AMD EPYC).", "Together these used 37 vCPU-hours."]}}